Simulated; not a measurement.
{"formula": "C2H8AgClN2O4", "space_group": "P2_1/c", "property": "orbital make-up of the electronic states", "method": {"name": "r²SCAN+rVV10, with Löwdin's projections of the states", "program": "our DFT code", "known_error": "In our tests on 61 crystals, our DFT code and VASP agreed within 0.05 eV on a centre and 1 point on a share nine times in ten, but another choice of orbitals often changes a share by 10 to 60% of itself, and typically moves a centre by 0.1 eV, or by 0.3 for an early metal's d and 0.7 for a metal's p."}, "notes": ["Our DFT code projects the states on free atoms' orbitals, made orthogonal by Löwdin's method, and our own script averages over energy, so counts and shares are approximate.", "A shell's centre is the mean energy of the middle 80% of its filled states, over all its element's atoms, and its marks are the means around their 10% and 90% points. Its count includes its share of the bonds, so a formally empty shell has one too.", "Energies are from the valence-band top, and states are counted down to −12 eV. A shell may have gaps between its marks, so its centre is a mean and needn't be a level. Weight in a distant band can pull a mark far out, and the centre too.", "The shares of the highest filled and the lowest empty state are means over any states that are degenerate with them. Those within 0.3 eV can differ, since a flatter band nearby can outweigh that state.", "The remaining notes are on the crystal's structure and ground state.", "r²SCAN+rVV10 puts Cu's and Ag's filled d levels too high, so such a compound's gap is typically 0.6 to 1.1 eV too narrow, and can close."], "caution": "Some of these results are doubtful; see the notes after them.", "values": {"filled_shells": {"Ag 4d": {"electrons_per_atom": 9.8, "centre_eV": -2.27, "lower_mark_eV": -3.7, "upper_mark_eV": -1.1}, "C 2p": {"electrons_per_atom": 2.9, "centre_eV": -5.62, "lower_mark_eV": -8.7, "upper_mark_eV": -3.3}, "O 2p": {"electrons_per_atom": 4.7, "centre_eV": -4.34, "lower_mark_eV": -9.0, "upper_mark_eV": -1.9}, "N 2p": {"electrons_per_atom": 4.1, "centre_eV": -5.83, "lower_mark_eV": -9.1, "upper_mark_eV": -2.0}, "H 1s": {"electrons_per_atom": 0.6, "centre_eV": -6.28, "lower_mark_eV": -10.2, "upper_mark_eV": -3.0}, "Cl 3p": {"electrons_per_atom": 1.4, "centre_eV": -8.86, "lower_mark_eV": -9.1, "upper_mark_eV": -7.0}}, "shares_within_0.3_eV_of_the_valence_band_top_percent": {"Ag 4d": 50, "N 2p": 23, "O 2p": 4, "H 1s": 3, "C 2p": 1, "the rest": 19}, "shares_within_0.3_eV_of_the_conduction_band_bottom_percent": {"H 1s": 10, "N 2p": 7, "Ag 4d": 7, "C 2p": 5, "O 2p": 2, "the rest": 69}, "shares_of_the_highest_filled_state_percent": {"Ag 4d": 49, "N 2p": 25, "O 2p": 5, "H 1s": 2, "C 2p": 2, "the rest": 17}, "shares_of_the_lowest_empty_state_percent": {"H 1s": 12, "C 2p": 5, "Ag 4d": 5, "N 2p": 4, "O 2p": 2, "the rest": 71}}, "structure": {"cell": {"a": 8.41, "b": 9.639, "c": 9.71, "beta": 124.12}, "sites": [["Ag", "4e", 0.1829, 0.0846, 0.1202], ["C", "4e", 0.3488, 0.1659, 0.9166], ["C", "4e", 0.3647, 0.1874, 0.477], ["O", "4e", 0.0525, 0.6518, 0.9652], ["O", "4e", 0.1836, 0.7048, 0.2481], ["O", "4e", 0.3004, 0.6804, 0.6065], ["O", "4e", 0.3696, 0.5813, 0.1742], ["N", "4e", 0.1852, 0.0903, 0.8996], ["N", "4e", 0.2037, 0.0992, 0.3512], ["H", "4e", 0.06, 0.1295, 0.801], ["H", "4e", 0.078, 0.1367, 0.3296], ["H", "4e", 0.1907, 0.5102, 0.3696], ["H", "4e", 0.219, 0.0043, 0.4033], ["H", "4e", 0.336, 0.1652, 0.798], ["H", "4e", 0.371, 0.1875, 0.5928], ["H", "4e", 0.4801, 0.1113, 0.0077], ["H", "4e", 0.4983, 0.1428, 0.5037], ["Cl", "4e", 0.2271, 0.6897, 0.1226]], "relaxed_in": "r²SCAN+rVV10", "starting_structure": "a measured one from the Crystallography Open Database"}, "ground_state": {"method": "r²SCAN+rVV10", "program": "our DFT code", "energy_above_hull_meV_per_atom": 617, "magnetic_order": "none"}, "notes_on_the_results": {"notes": ["What a shell has below the lowest energy that is counted, as in the 2s bands of N, O and F, is left out, so its count can be short. That limit may run through a band here, so the marks and centres of H 1s may depend on it.", "The rest of the states lies in shells that aren't named, such as most elements' outer s, or in no orbital, as between the atoms. At the conduction-band bottom it is so large that the named shells are a poor description. Most metals' empty p shells aren't projected on, so their neighbours' counts and shares take in part of that weight.", "The remaining notes are on the crystal's structure and ground state.", "Its volume ends 7% smaller than in the measured structure from which it began. The calculation leaves out thermal and zero-point expansion."]}, "run_times": {"this_property": ["Our DFT code, r²SCAN+rVV10 single point with density of states (72 atoms, 36 k-points, 294-point k-mesh for the density of states): 2.1 min on 16 vCPUs (AMD EPYC)."]}}